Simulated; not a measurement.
{"formula": "KLiHgSe2", "space_group": "C2/m", "property": "band gap", "method": {"name": "HSE06, without phonons or spin–orbit coupling, but for the values that name the coupling", "program": "dft", "known_error": "In our tests on 150 semiconductors to which it gave 1 to 4 eV, HSE06 missed the measured gap by 0.3 eV on average, and was up to about 1 eV too narrow in ionic ones."}, "notes": ["The change that spin–orbit coupling makes to the gap is from HSE06 made self-consistent with it.", "In our tests on 16 gaps under 4 eV, HSE06 with the coupling was 0.2 eV narrower than measured on average, and it can be 1 eV narrower in an ionic crystal."], "structure": {"cell": {"a": 13.378, "b": 4.358, "c": 9.464, "beta": 98.87}, "sites": [["K", "4i", 0.1592, 0, 0.1757], ["Li", "4i", 0.1716, 0, 0.5671], ["Hg", "4i", 0.4498, 0, 0.2967], ["Se", "4i", 0.1345, 0, 0.8297], ["Se", "4i", 0.3653, 0, 0.5686]], "relaxed_in": "r²SCAN+rVV10", "starting_structure": "a calculated one from the Alexandria database"}, "values": {"band_gap_eV": 1.62, "gap_type": "direct", "valence_top_at": "Γ", "conduction_bottom_at": "Γ", "least_direct_gap_eV": 1.62, "band_gap_with_spin_orbit_eV": 1.53, "least_direct_gap_with_spin_orbit_eV": 1.53}, "ground_state": {"method": "r²SCAN+rVV10", "program": "dft", "energy_above_hull_meV_per_atom": 29, "band_gap_eV": 1.13, "band_gap_with_spin_orbit_eV": 1.06, "magnetic_order": "none"}, "notes_on_the_results": {"notes": ["The remaining notes are on the crystal's structure and ground state.", "The crystal lies 29 meV per atom above another structure of this formula, one from Alexandria in space group I-4m2."]}, "run_times": {"this_property": ["HSE06 single point with band energies (10 atoms, 60 k-points, bands at 4 k-points): 17 s on 16 vCPUs (AMD EPYC).", "HSE06 single point (10 atoms, 16 k-points): 12 s on 16 vCPUs (Intel Xeon).", "HSE06+SOC single point (10 atoms, 16 k-points): 62 s on 16 vCPUs (Intel Xeon).", "Together these used 24 vCPU-minutes."]}}